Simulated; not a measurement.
{"formula": "Zn2VO4", "space_group": "Imma", "property": "band gap", "method": {"name": "HSE06, without phonons or spin–orbit coupling", "program": "dft", "known_error": "In our tests on seven magnetic oxides of Ti or V, HSE06's gap was 0.9 to 2.2 eV wider than the measured one."}, "notes": ["Whether the gap is direct is judged in the zone of the magnetic cell, which is twice as large as the crystal's primitive cell and folds its bands.", "Excitations within a partly filled d shell can absorb light far below this gap.", "The remaining notes are on the crystal's structure and ground state.", "r²SCAN+U can choose the wrong magnetic order, or give one to a crystal that really has none.", "A U can give moments to a compound with one d electron that really has none, as it does the metal SrVO₃, and VO₂, whose ions really pair."], "structure": {"cell": {"a": 5.928, "b": 5.934, "c": 8.406}, "sites": [["Zn", "4a", 0, 0, 0], ["Zn", "4e", 0, 0.25, 0.6174], ["V", "4c", 0.25, 0.25, 0.25], ["O", "8h", 0, 0.0259, 0.2534], ["O", "8i", 0.2388, 0.25, 0.0271]], "relaxed_in": "r²SCAN+U (U = 1 eV on V)", "starting_structure": "a calculated one from the Materials Project"}, "values": {"band_gap_eV": 2.94, "gap_type": "indirect", "least_direct_gap_eV": 2.97, "sizes_of_the_largest_moments_within_atomic_spheres_μB": {"V": 0.79}}, "ground_state": {"method": "r²SCAN+U", "program": "dft", "energy_above_hull_meV_per_atom": 20, "band_gap_eV": 1.31, "magnetic_order": "antiferromagnetic"}, "run_times": {"this_property": ["HSE06 single point (28 atoms, 24 k-points, spin-polarised): 4.0 min on 16 vCPUs (AMD EPYC)."]}}